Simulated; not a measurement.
{"what": "The passage of one Ru atom through monolayer 1H-NbS₂ with no defect.", "series": ["Metals through monolayer 1H-NbS₂ with no defect (the metal changes)", "Ru through openings in monolayer 1H-NbS₂ (the opening changes)", "Ru through sheets with no defect (the sheet changes)"], "method": "Plane-wave PAW DFT in our DFT code, with a smooth cutoff about 450 eV, Gaussian smearing of 0.1 eV, a dipole correction and a search for lower electronic states at each minimum and top. Structures, and every value that names no other method, are from rev-vdW-DF2 on a shifted 2×2 k-mesh, at its own lattice constant. The values of r²SCAN+rVV10, RPBE are single points at those structures, and not their own minima or saddles. RPBE has no dispersion. In our tests r²SCAN+rVV10 made cells of this sheet magnetic with no guest, which is probably false and makes that method's values noisy. Each value under energies includes the change that rev-vdW-DF2 gave on a shifted 4×4 k-mesh. The periodic cell is neutral, with one guest, and the sheet free-standing, with no substrate, metal film or field. Energies are static, with no zero-point or thermal terms, and with collinear spin and no spin–orbit coupling.", "search": "The learned potential PET-MAD-S 1.6 proposed the structures: it dropped the atom on up to ten spots of each face (or of one, where they're alike) and put it at 16 random places in the sheet, all within 2.5 Å of the cell's middle, and relaxed 15 ways through, of which 3 had their minima relaxed in DFT. The minima and tops given here were then relaxed in rev-vdW-DF2, with every atom free and the cell fixed, the tops by a climbing elastic band. The atom was also dropped on any of the usual sites that those lacked in rev-vdW-DF2 itself. The path is the lowest over all those hops, which may be joined through copies by symmetry. Hops that looked far lower than the highest weren't climbed. No path was tried on which the atom stays behind in place of one of the sheet's, so a lower route may exist. As the faces are alike, rev-vdW-DF2 also climbed a band, with no proposal, from one or more of the stops on the lowest path found until then to the same stop turned over, so that the way out could be a copy of the way in.", "lab_check": "The barriers are unchecked, as we found no measured one for a metal's passage through a known opening. Against related measurements, mostly on supported sheets or bulk crystals, r²SCAN+rVV10 missed two of our marks. Taking a top under the free atom's energy plus 0.3 eV as passable, it gave 4 of 5 reported outcomes (3 of them inferred with DFT's help), but not the only one that was blocked, Au at bilayer silica. For K on graphene it gave a binding 46% (0.46 eV) stronger, and a height just over 7% lower, than those on graphite, against marks of 25% and 7%. It met our marks on 6 bond lengths in graphene's holes (1.2% off on average; 4 are EXAFS fits of N-doped carbon powders) and on adatoms' sites and magnetism (5 of 6 right, but not Co's site).", "known_errors": "The search can miss a lower path or minimum. A second one, with other random starts and twice the effort, moved 5 of 58 random cases' barriers by over 0.1 eV: one down by 0.4 eV (53%), and four up by 8 to 14%. Another learned potential led DFT to a barrier over 0.1 eV lower in 2 of 27 (by 4 to 5%), and to such a deeper minimum in 1 of 28 (by 7% of its binding). Cells about twice as large moved 10 barriers by 0.05 eV on average (1.5% of their mean, but 45% of the smallest), and their binding energies by up to 7%, though the cases that depend most on the k-mesh weren't among them. In 4 cases VASP, on the same structures, differed by up to 0.02 eV in the barrier (at most 8%) and up to 0.13 eV in the binding energy (29% of that one).", "definitions": "A minimum counts if the guest has pulled none of the sheet's atoms from its place, or else only where no other was found. A landing is the lowest such one that an atom dropped from that side relaxed into, which can lie within the sheet, or at which the proposed paths stopped at over 2.1 Å from the middle on that side, if the way from there has the same top. A barrier is the path's top over that landing, so it leaves out the energy to get away again afterwards. The binding energy is the free atom's and the empty sheet's, less that of the deepest minimum that counts, which needn't lie on the path. A height is over the sheet's middle plane, as that lies about the atom. The solid metal is hcp Ru.", "empty_sheet": {"cell": "Nb16S32", "unstrained_lattice_constant_A": 3.332, "faces_are_alike": true, "widest_straight_channel_radius_to_the_nuclei_A": 1.91, "cell_moment_muB": {"rev-vdW-DF2": 0.0, "r²SCAN+rVV10": 0.0, "RPBE": 0.03}, "work_function_of_the_upper_face_eV": 6.26}, "free_atom_moment_muB": {"rev-vdW-DF2": 4.0, "r²SCAN+rVV10": 4.0, "RPBE": 4.0}, "outcome": "A trap lies on the path, out of which the atom has to climb about 2.8 eV in rev-vdW-DF2, more than the barrier from above.", "energies": {"barrier_from_above_eV": {"rev-vdW-DF2": 1.83, "r²SCAN+rVV10": 2.17, "RPBE": 1.91}, "binding_energy_eV": {"rev-vdW-DF2": 6.45, "r²SCAN+rVV10": 5.51, "RPBE": 5.3}, "top_over_the_free_atom_eV": {"rev-vdW-DF2": -3.66, "r²SCAN+rVV10": -2.36, "RPBE": -2.38}, "top_over_the_deepest_minimum_eV": {"rev-vdW-DF2": 2.79, "r²SCAN+rVV10": 3.15, "RPBE": 2.91}, "deepest_minimum_over_the_solid_metal_eV": {"rev-vdW-DF2": 0.71}, "top_over_the_solid_metal_eV": {"rev-vdW-DF2": 3.5}}, "landing_from_above": {"nearest_neighbours_A": {"S": [2.21, 2.24, 2.24], "Nb": [2.67, 2.67, 2.75]}, "guest_hirshfeld_moment_muB": 0.0, "guest_bader_charge_e": 0.1, "largest_move_of_a_sheet_atom_A": 0.4, "cell_moment_muB": {"rev-vdW-DF2": 0.0, "r²SCAN+rVV10": 5.08, "RPBE": 1.62}, "work_function_of_the_upper_face_eV": 5.93}, "top_of_the_path": {"nearest_neighbours_A": {"S": [2.32, 2.32, 2.46, 2.46], "Nb": [2.41, 2.41, 2.76, 2.98]}, "guest_hirshfeld_moment_muB": 0.0, "guest_bader_charge_e": 0.07, "sheet_bonds_opened": ["Nb–S from 2.49 to 3.86 Å", "Nb–S from 2.49 to 3.86 Å"], "largest_move_of_a_sheet_atom_A": 1.06, "cell_moment_muB": {"rev-vdW-DF2": 0.0, "r²SCAN+rVV10": 0.93, "RPBE": 0.0}, "work_function_of_the_upper_face_eV": 5.98, "energy_of_bending_the_sheet_alone_eV": 3.84}, "structures": {"about": "Cartesian positions in Å, from rev-vdW-DF2, of the guest and of 24 of the sheet's atoms about its way.", "cell": [[13.329, 0.0, 0.0], [-6.664, 11.543, 0.0], [0.0, 0.0, 17.0]], "empty": ["Nb 0.02 1.92 0.00", "S 1.66 0.96 1.58", "S 1.66 0.96 -1.58", "Nb -1.67 4.81 0.00", "S -0.01 3.85 1.56", "S -0.01 3.85 -1.56", "Nb 1.66 -0.95 0.00", "S 3.32 -1.92 1.56", "S 3.32 -1.92 -1.56", "Nb 3.31 1.93 0.00", "S -5.00 0.96 1.58", "S -5.00 0.96 -1.58", "Nb -5.00 -0.96 0.00", "S -3.34 -1.92 1.56", "S -3.34 -1.92 -1.56", "Nb -3.35 1.93 0.00", "S -1.67 0.96 1.55", "S -1.67 0.96 -1.55", "S -3.33 3.85 1.58", "S -3.33 3.85 -1.58", "Nb -0.02 -3.84 0.00", "Nb -1.66 -0.98 0.00", "S 0.00 -1.92 1.57", "S 0.00 -1.92 -1.57"], "landing_from_above": ["Ru -0.05 0.03 1.91", "Nb 0.02 1.99 0.09", "S 1.92 1.07 1.76", "S 1.63 0.94 -1.46", "Nb -1.64 4.79 -0.01", "S 0.00 3.90 1.61", "S 0.00 3.82 -1.58", "Nb 1.75 -1.01 0.10", "S 3.39 -1.96 1.62", "S 3.31 -1.91 -1.57", "Nb 3.34 1.94 -0.03", "S -5.08 0.98 1.50", "S -4.99 0.94 -1.60", "Nb -4.96 -0.98 -0.01", "S -3.37 -1.95 1.61", "S -3.31 -1.91 -1.58", "Nb -3.36 1.94 -0.02", "S -1.96 1.13 1.77", "S -1.64 0.94 -1.44", "S -3.39 3.91 1.50", "S -3.31 3.85 -1.60", "Nb -0.01 -3.86 -0.03", "Nb -1.71 -1.01 0.09", "S 0.04 -2.20 1.76", "S 0.00 -1.88 -1.46"], "top_of_the_path": ["Ru -0.60 0.35 0.00", "Nb 0.33 2.37 0.91", "S 1.93 0.84 1.87", "S 1.41 1.04 -1.25", "Nb -1.70 4.90 0.23", "S 0.02 4.34 2.08", "S 0.02 3.77 -1.09", "Nb 1.79 -1.03 0.00", "S 3.37 -1.96 1.58", "S 3.38 -1.94 -1.58", "Nb 3.39 1.95 0.16", "S -4.94 0.88 1.45", "S -5.00 0.99 -1.63", "Nb -5.10 -0.98 -0.23", "S -3.26 -1.90 1.09", "S -3.75 -2.18 -2.08", "Nb -3.18 1.84 0.00", "S -1.69 1.21 1.86", "S -1.89 0.86 -1.86", "S -3.36 3.83 1.63", "S -3.23 3.84 -1.45", "Nb 0.01 -3.91 -0.16", "Nb -1.89 -1.47 -0.91", "S -0.20 -1.74 1.25", "S 0.23 -2.09 -1.87"]}, "run_times": ["relaxation with rev-vdW-DF2 in our DFT code (3 atoms): 11 s on 8 vCPUs (AMD EPYC).", "starting structures, relaxed by the learned potential PET-MAD-S 1.6 (48 atoms): 43 s on 4 vCPUs (AMD EPYC).", "rev-vdW-DF2 relaxations in our DFT code, with searches for lower electronic states, 13 runs (48 to 49 atoms): 61 to 280 s each on 16 vCPUs (AMD EPYC).", "a search for resting places and paths, by the learned potential PET-MAD-S 1.6 (49 atoms): 881 s on 8 vCPUs (Intel Xeon).", "rev-vdW-DF2 climbing elastic band in our DFT code, with a search for lower electronic states at its top, 6 runs (49 atoms): 275 to 552 s each on 16 vCPUs (AMD EPYC).", "single points in our DFT code, with searches for lower electronic states, by rev-vdW-DF2, r²SCAN+rVV10, RPBE, 5 runs (1 to 49 atoms): 52 to 1,041 s each on 16 vCPUs (AMD EPYC).", "single points in our DFT code, with searches for lower electronic states, by rev-vdW-DF2 (48 atoms): 62 s on 16 vCPUs (AMD EPYC).", "rev-vdW-DF2 relaxation of the solid metal in our DFT code (2 atoms): 9 s on 8 vCPUs (AMD EPYC)."]}